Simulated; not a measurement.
{"formula": "MgBeSn2As4", "space_group": "I-4", "property": "point defect", "of": {"defect": "Li on Mg's site"}, "method": {"name": "DD-RSH-CAM supercell at one k-point, with the atoms held where r²SCAN+rVV10 left them after a search in PBEsol, and corrected for its size", "program": "VASP 6.6.1, with our DFT code for the band gap and the permittivities, our DFT code for the step to the valence-band top, and pydefect 0.10.1 for the correction", "known_error": "Four deep acceptors' levels were 0.4 to 1.2 eV deeper than measured. Any check of this hybrid's levels against measurement, here or in the notes, used r²SCAN's step from the supercell's highest filled level to the valence-band top. None was repeated with the hybrid's own step, which is used here. That step is calculated in our DFT code, and is taken to be the same in VASP."}, "notes": ["Charges from +1 to −1 were calculated, in a supercell of 48 atoms whose images lie 10.9 Å apart. There, at one mean-value k-point, away from Γ, VASP relaxed seven defect structures with PBEsol, and then, with r²SCAN+rVV10, the best at each charge that the defect held. A relaxation stops, often at its first step in the second functional, once it is predicted to gain under 4 meV more in the first or 8 meV in the second, and that gain is counted. One that runs out of steps may have up to 50 meV left. The size correction (after Kumagai and Oba) uses a static permittivity of 13.0 to 13.3 by axis.", "Only the nearest neighbours are listed, so longer bonds may be left out.", "The remaining notes are on the crystal's structure and ground state.", "With spin–orbit coupling a gap in r²SCAN+rVV10 is usually too narrow, so it needn't be nearer the real one than the gap without."], "caution": "Some of these results are doubtful; see the notes after them.", "structure": {"cell": {"a": 5.787, "c": 11.729}, "sites": [["Mg", "2a", 0, 0, 0], ["Be", "2c", 0, 0.5, 0.25], ["Sn", "2b", 0, 0, 0.5], ["Sn", "2d", 0, 0.5, 0.75], ["As", "8g", 0.2217, 0.273, 0.1341]], "relaxed_in": "r²SCAN+rVV10", "starting_structure": "a calculated one from the Open Quantum Materials Database"}, "values": {"host_band_gap_eV": 1.34, "stable_charges": [0, -1], "further_charges_may_be_stable": true, "transition_levels": [{"charges": "0/-1", "above_valence_band_eV": null, "below_conduction_band_eV": null}]}, "ground_state": {"method": "r²SCAN+rVV10", "program": "our DFT code", "energy_above_hull_meV_per_atom": 23, "magnetic_order": "none"}, "notes_on_the_results": {"notes": ["VASP then ran DD-RSH-CAM on three of the defect's structures and on the perfect cell, with the atoms held. Those are the states that were stable in r²SCAN or might become so, and the hybrid hasn't tested any other charge. The valence-band top is the perfect cell's highest level, moved by DD-RSH-CAM's own step from its k-point to the true top, and the gap of 1.3 eV is DD-RSH-CAM's by our DFT code. These values leave out spin–orbit coupling, which narrows the ground state's gap by 0.10 eV. The step from the perfect cell's highest filled level to the valence-band top is 0.42 eV, by two DD-RSH-CAM runs in our DFT code on r²SCAN+rVV10's structures: the perfect supercell at its one k-point, and the crystal's own cell on a k-mesh. Having only one k-point shifts that level, usually downwards through the exact exchange, and counting the step from it cancels that error. DD-RSH-CAM's share of exact exchange falls from 100% at short range to 9% at long range, which is the inverse of the crystal's electronic permittivity, and is half way between at 0.4 Å.", "A carrier is widely spread in the hybrid. In so small a cell its exchange with itself and the size correction then make its level too deep, so that isn't settled. In our tests such acceptors came out 0.15 to 0.35 eV deeper than measured.", "As the Fermi level rises through the gap, the defect's charge goes from 0 to −1. (0/−1) isn't settled, and came out 0.05 eV above the valence-band top and 1.28 eV below the conduction-band bottom. No positive state was found to be stable in the gap (but no starting structure put a second hole into the first one's distortion).", "Counting from the valence-band top, the study from r²SCAN+rVV10's energies, in HSE06's gap of 1.3 eV, has (0/−1) at 0.07 eV. That puts (0/−1) 1.20 eV below HSE06's conduction-band bottom. That study's energy at a charge of 0 isn't plain r²SCAN's, whose self-interaction tends to spread a carrier. The trapped hole's energy is taken from its orbital, as calculated in the same structure without that carrier.", "At a charge of −1, it has 4 As at 2.46 Å, where Mg had 4 As at 2.57 Å. At a charge of 0, with one unpaired electron and 60% of the atoms' spin on four As, it has 4 As at 2.46 to 2.52 Å, where Mg had 4 As at 2.57 Å.", "At a charge of 0 a carrier has a wide orbital, which in so small a cell gains up to 0.16 eV too much by exchange with itself, so it may be bound that much less.", "The remaining notes are on the crystal's structure and ground state.", "At its size, the gap in r²SCAN+rVV10 is typically 20 to 40% too narrow, by our tests, and can be under half the real one."]}, "run_times": {"this_property": ["Our DFT code, r²SCAN DFPT permittivity and Born charges with their ground state (8 atoms, 128 k-points, 9×9×9 k-mesh for the density and further k-points of its own for the field's response): 2.8 min on 4 vCPUs (AMD EPYC 9R45).", "Our DFT code, RPA@r²SCAN dielectric matrix at one q-point with its ground state (8 atoms, 4 k-points, 819 empty bands, 150 eV screening cutoff): 15 s on 16 vCPUs (AMD EPYC).", "Our DFT code, DD-RSH-CAM single point (8 atoms, 75 k-points): 56 s on 16 vCPUs (AMD EPYC).", "Our DFT code, DD-RSH-CAM's screened stand-in single point with band energies (8 atoms, 75 k-points, bands at 2 k-points): 69 s on 16 vCPUs (AMD EPYC).", "Our DFT code, r²SCAN single point, 2 runs (8 atoms): 7 s (200 k-points) and 8 s (4×4×4 k-mesh) on 4 vCPUs.", "Our DFT code, r²SCAN single point with band energies, 2 runs (8 atoms, 128 k-points): 10 s (bands at 8 k-points) and 16 s (bands at 97 k-points) on 4 vCPUs.", "Our DFT code, HSE06 single point with band energies (8 atoms, 75 k-points, bands at 2 k-points): 49 s on 16 vCPUs (AMD EPYC).", "Our DFT code, r²SCAN single point with band energies (8 atoms, 5×5×5 k-mesh, bands at 4 k-points): 8 s on 4 vCPUs (Intel Xeon 6975P-C).", "Our DFT code, r²SCAN DFPT Γ-point phonons, permittivity and Born charges with their ground state (8 atoms, 128 k-points, 9×9×9 k-mesh for the density and further k-points of its own for the field's response): 9.2 min on 4 vCPUs (Intel Xeon Platinum 8259CL).", "pydefect, finite-size charge corrections, 10 runs: 2 to 3 s each on 4 vCPUs (AMD EPYC), summing to 26 s.", "Our DFT code, DD-RSH-CAM single point of the perfect supercell for the step to the valence-band top (48 atoms, 1 k-point): 15 s on 16 vCPUs (Intel Xeon).", "Our DFT code, DD-RSH-CAM single point with band edges for the step to the valence-band top (8 atoms, 125 k-points): 48 s on 16 vCPUs (Intel Xeon).", "Its runs, timed or not, include those on the perfect crystal, and the semilocal search for the defect's structures."]}}